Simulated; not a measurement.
{"title": "Selective deposition: binding and first reactions of RuCpEt(CO)₂ [dicarbonyl(cyclopentadienyl)(ethyl)ruthenium] on bare Pt(111)", "notation": "A star marks what is bound to the surface. Cp is cyclopentadienyl, Et is ethyl and CO is carbonyl.", "series": [{"series": "Selective deposition: RuCpEt(CO)₂ [dicarbonyl(cyclopentadienyl)(ethyl)ruthenium] on each surface", "what_changes": "the surface"}, {"series": "Selective deposition: each precursor on bare Pt(111)", "what_changes": "the precursor"}], "method": {"slab": "The slab was cut from the bulk crystal, with 4 atomic layers. The lowest 2 are held at the bulk's places. For this record DFT relaxed all but the 32 held atoms of the slab's 64 (Pt₆₄), in a periodic cell of 11.10 by 11.10 Å at 120° (1.07 nm²) that is 27.5 Å high.", "dft": "Plane-wave PAW DFT, with a cutoff of 570 eV (around which the plane waves fade out), a 3×3 mesh of k-points centred on Γ, Gaussian smearing of 0.2 eV and a dipole correction. Each gas is one molecule in a box, at the same cutoff. Structures were converged on r²SCAN+rVV10's own forces, to 0.03 eV/Å unless a doubt says otherwise, by our optimiser, in which a learned potential only chooses the next point. Each energy is then a single point with a search for lower electronic states, magnetic ones included. The values in optB88-vdW, rev-vdW-DF2 and RPBE are such single points on r²SCAN+rVV10's structures, and not those methods' own minima or saddles. RPBE has no dispersion term, so can put a state that dispersion binds, as it does a large adsorbed molecule, far too high.", "search_for_poses": "Poses of the whole molecule were proposed by the learned potential PET-MAD-S 1.6.0 and another learned potential, from 240 starts and by brief heating. DFT relaxed 6 of the lowest. The bound state is the lowest that stayed whole, of those and of the reactions' own starts, and a lower one may exist.", "search_for_reactions": "The sorts of reaction were chosen by rule, from the molecule's groups and the face's sites. Each was searched with the potential PET-MAD (PET-MAD-S 1.6, learned from r²SCAN without spin), with D3(BJ) added, from many docked starts at a few sites of each kind and from the lowest poses, by climbing from half-made bonds and by driving them. DFT followed the likeliest paths of the likeliest sorts, going by their tops and by how firmly their products are held. A product is its own path's, and a lower one may lie at another site. A saddle has a negative curvature in DFT, and was followed down on both sides. No barrier was searched for between the gas, the bound state and a path's own start. A lower path, or another reaction altogether, may exist.", "warnings": "The optimiser's points go through the program's interface for dynamics, which can warn of a trajectory's energy whenever the search jumps to an unrelated structure. A real change of electronic state at a given structure shows against its single point, and is then listed as a doubt.", "states": "All of these are r²SCAN+rVV10's, unless a key names another method. An atom's number is its place in the cell, and a bonded neighbour is any atom within about 1.3 times the sum of the covalent radii, which at a saddle can be a mere contact. Energies count from the surface before the step, with any arriving gas far away. An imaginary wavenumber is from DFT's curvature along a direction that the optimiser's model gave, so its size is a lower limit. Where a molecule has no bound empty level, its LUMO is a state of its box. A d band's centre is taken from 10 eV below the Fermi level to 5 eV above. The dipole is the whole cell's, and is positive where its positive end is on top. Lists of vibrations hold the other atoms still, and so can give a smaller imaginary one. Positions are those of the molecule and the atoms that hold it, with the vacuum along +z."}, "known_errors": ["This method's transition states missed our check against measurements: r²SCAN+rVV10 put 18 of 19, mostly of small molecules on silicon and metals, lower against the gas than experiments do, and was off by 0.38 eV on average (76% of their mean size, or 3.7 decades in a rate at 250 °C), and rev-vdW-DF2 by 0.30 eV (59%). A second check judged r²SCAN+rVV10's mean errors by pass marks that we fixed beforehand. Its measurements are mostly of small molecules, and its desorptions mostly of weakly bound ones, near 200 K. The 55 free-energy barriers to desorption from metals were 22% off, mostly too high, which passes, but is no better than guessing one value for all (rev-vdW-DF2 was 30% off, mostly too low, and misses). Without Au and Ag r²SCAN+rVV10's error is 32%, which would miss. The 31 on bare oxides and graphite were 18% off, which passes (rev-vdW-DF2 was 29% off, and misses). The 20 prefactors of desorption were 1.5 decades off, mostly too high, which only just passes, but is no better than guessing one value for all. The 16 free-energy barriers to a first reaction on metals were 26% off, mostly too low, which misses (rev-vdW-DF2 was 26% off, mostly too low, and misses). The 14 free-energy barriers to a layer's decomposition on metals were 51% off, mostly too high, which misses, and is no better than guessing one value for all (rev-vdW-DF2 was 50% off, and misses). The worst was four times too high, in a perfect layer that left its fragments no free site, and 3 more layers gave no value. The 10 chances that a precursor reacts at a collision were 4.2 decades off, too high in 8, which misses, and is no better than guessing one value for all (rev-vdW-DF2 was 4.0 decades off, too high in 8, and misses). About half of those references are our estimates from the dose that saturates a face, whereas the calculation is for its best site. The 12 chances that H₂ or CH₄ reacts at a collision with a metal were 1.6 decades off, too high in 12, which passes (rev-vdW-DF2 was 1.0 decades off, too high in 10, and passes). The 43 full layers' densities were 27% off, which misses. On metals the outcome was right for 42 of 43 molecules that react on heating, and 18 of 27 that leave whole, which misses. Another 5 of its slowest cases hadn't ended. No rate was checked for a precursor of Mo, Ru or Hf, on a native oxide, or for any precursor on a layer.", "In r²SCAN+rVV10, 39 bound states moved by 0.02 eV on average (1% of the binding), and by 0.2 eV at most. The tops of 34 fastest reactions moved by 0.11 eV (11% of the barrier): four were lower by 0.1 to 0.5 eV, and three were higher, the worst by 0.8 and 1.2 eV. Once a slower reaction's top fell by 0.5 eV, which made it the fastest. Both searches share their potentials and their rules for sites, so they can miss the same path.", "Outside the rates, energies are electronic ones, extrapolated to no smearing, with no zero-point, thermal or entropy terms and no spin–orbit coupling. They hold for this slab and coverage, and the slab's size wasn't varied for this case.", "The face is one ideal slab, without steps, defects or impurities other than any that its description names, and it carries one such molecule in each cell.", "These are calculated steps on ideal slabs, and no forecast of whether or where a film grows, even where the methods agree. A rule that we built on such steps called 22 of 50 published cases of selective deposition rightly (44%), where always saying “no selectivity” gets 25."], "doubts": ["Some of these results are doubtful; see the notes after them."], "binding": {"value": {"quantity": "adsorption energy, which is negative where it binds. With its sign turned it's the barrier to desorption, if none lies in the way of adsorption", "eV": {"r²SCAN+rVV10": -2.7, "optB88-vdW": -2.18, "rev-vdW-DF2": -2.14, "RPBE": 0.18}, "agreement": "The slab's 3 methods with dispersion agree on the sign, and span 0.56 eV, or 21% of r²SCAN+rVV10's value. RPBE, without dispersion, has the opposite sign to r²SCAN+rVV10."}, "relaxed_poses_above_the_lowest_in_r²SCAN+rVV10_eV": "0.00 (it reacted), 0.68 (it reacted), 1.08, 1.15, 1.21, 1.52. These are the relaxations' own energies, before any search for a lower magnetic state.", "held_by": "2 bonds between its C and the face's Pt and 3 bonds between its Ru and the face's Pt", "shortest_distances_Å": {"its C to the face's Pt": 1.98, "its Ru to the face's Pt": 2.93}, "its_most_stretched_bond": "Ru–C, by 10%", "states": {"the surface alone": {"bonded_neighbours_Å": {"Pt49": "9 Pt at 2.78 to 2.79", "Pt52": "9 Pt at 2.77 to 2.79"}, "bader_charges_e": {"Pt49": -0.05, "Pt52": -0.05}, "work_function_eV": 5.82, "d_band_centres_from_the_fermi_level_eV": {"Pt49": -2.43, "Pt52": -2.43}, "dipole_e_Å": 0.0}, "the free molecule": {"bonded_neighbours_Å": {"Ru65": "8 C at 1.85 to 2.30", "C83": "O84 1.15, Ru65 1.85", "C85": "O86 1.15, Ru65 1.85"}, "bader_charges_e": {"Ru65": 0.85, "C83": 0.98, "C85": 0.98}, "homo_lumo_gap_eV": {"r²SCAN+rVV10": 4.11}}, "the bound molecule": {"bonded_neighbours_Å": {"Pt49": "C83 1.98, 9 Pt at 2.76 to 2.93, Ru65 2.93", "Pt52": "C85 1.98, 9 Pt at 2.76 to 2.93, Ru65 2.94", "Ru65": "8 C at 2.03 to 2.40, Pt49 2.93, Pt52 2.94, Pt53 2.97", "C83": "O84 1.18, Pt49 1.98, Ru65 2.03", "C85": "O86 1.18, Pt52 1.98, Ru65 2.03"}, "bader_charges_e": {"Pt49": 0.02, "Pt52": 0.02, "Ru65": 0.8, "C83": 0.9, "C85": 0.9, "sum over the atoms from the gas": 0.19}, "work_function_eV": 4.52, "dipole_e_Å": 0.77}}, "vibrations": {"method": "r²SCAN+rVV10, harmonic, with imaginary wavenumbers written as negative", "moving_atoms": "C9H10O2Ru", "zero_point_energy_less_the_reactants_eV": -0.01, "wavenumbers_per_cm": [3242, 3231, 3212, 3210, 3144, 3122, 3056, 3030, 3016, 2960, 1818, 1808, 1468, 1465, 1463, 1438, 1437, 1372, 1370, 1370, 1278, 1271, 1199, 1127, 1074, 1061, 1042, 1017, 1013, 981, 967, 933, 929, 876, 866, 836, 834, 810, 743, 607, 605, 581, 512, 509, 485, 445, 406, 386, 374, 319, 296, 287, 274, 259, 254, 202, 193, 136, 123, 103, 96, 90, 65, 45, 42, 28]}, "positions_Å": "Pt49 -0.05 6.45 13.00; Pt52 1.39 3.94 13.00; Ru65 1.47 5.66 15.39; C66 1.84 6.71 17.23; C67 2.45 7.55 16.25; C68 3.54 6.84 15.68; C69 3.59 5.55 16.27; C70 2.55 5.47 17.24; H71 1.02 6.99 17.87; H72 2.14 8.55 15.98; H73 4.25 7.23 14.97; H74 4.29 4.77 16.01; H75 2.36 4.62 17.89; C76 -1.35 4.07 15.87; C77 -0.17 4.72 16.56; H78 -2.03 3.65 16.61; H79 -1.05 3.24 15.22; H80 -1.93 4.78 15.27; H81 0.35 3.98 17.17; H82 -0.52 5.53 17.19; C83 -0.17 6.77 14.96; O84 -0.90 7.46 15.57; C85 1.60 3.68 14.96; O86 1.83 2.70 15.58"}, "reactions": [{"sort": "scission of one of its C–H bonds", "equation": "RuCpEt(CO)₂ → C₉H₉O₂Ru* + H*, by C–H scission", "reacting_bonds": {"where_the_path's_search_began": "at a C bonded to two C, one H and one Ru, over one Pt atom", "bonds_to_break": ["C68–H73"], "pairs_that_the_search_drew_together": ["H73–Pt53", "C68–Pt53"]}, "outcome": "One saddle was found on the path.", "doubts": ["Some of these results are doubtful; see the notes after them."], "values": [{"quantity": "barrier, from the bound molecule to the highest saddle", "eV": {"r²SCAN+rVV10": 0.62, "optB88-vdW": 0.76, "rev-vdW-DF2": 0.66, "RPBE": 0.83}, "agreement": "The slab's 3 methods with dispersion span 0.14 eV, or 23% of r²SCAN+rVV10's value."}, {"quantity": "energy of the highest saddle, from the reactants apart", "eV": {"r²SCAN+rVV10": -2.08, "optB88-vdW": -1.41, "rev-vdW-DF2": -1.48, "RPBE": 1.01}, "agreement": "The slab's 3 methods with dispersion agree on the sign, and span 0.67 eV, or 32% of r²SCAN+rVV10's value. RPBE, without dispersion, has the opposite sign to r²SCAN+rVV10."}, {"quantity": "reaction energy with all the products on the surface, from the reactants apart", "eV": {"r²SCAN+rVV10": -2.66, "optB88-vdW": -1.96, "rev-vdW-DF2": -1.99, "RPBE": 0.44}, "agreement": "The slab's 3 methods with dispersion agree on the sign, and span 0.70 eV, or 26% of r²SCAN+rVV10's value. RPBE, without dispersion, has the opposite sign to r²SCAN+rVV10."}], "states": [{"state": "the path's start", "is": "a minimum", "energy_eV": -2.69, "lengths_Å": {"C68–H73": 1.08, "H73–Pt53": 2.69, "C68–Pt53": 2.95}, "bonded_neighbours_Å": {"Pt53": "9 Pt at 2.76 to 2.86, Ru65 2.97", "C68": "H73 1.08, C69 1.42, C67 1.42, Ru65 2.40", "H73": "C68 1.08"}, "bader_charges_e": {"Pt53": -0.09, "C68": -0.09, "H73": 0.11, "sum over the atoms from the gas": 0.19}, "work_function_eV": 4.52, "dipole_e_Å": 0.77, "other_bonds_since_the_reactants": "Pt49–Ru65, Pt49–C83, Pt52–Ru65, Pt52–C85 and Pt53–Ru65 formed"}, {"state": "the saddle", "is": "a saddle", "energy_eV": -2.08, "lengths_Å": {"C68–H73": 1.48, "H73–Pt53": 2.49, "C68–Pt53": 2.07}, "imaginary_wavenumber_per_cm": 834, "bonded_neighbours_Å": {"Pt53": "C68 2.07, 9 Pt at 2.71 to 2.95, Ru65 2.95", "C68": "C67 1.45, C69 1.45, Pt53 2.07, Ru65 2.31", "H73": "Pt57 1.68"}, "bader_charges_e": {"Pt53": 0.04, "C68": -0.16, "H73": 0.08, "sum over the atoms from the gas": 0.1}, "work_function_eV": 4.6, "dipole_e_Å": 0.72, "other_bonds_since_the_reactants": "Pt49–Ru65, Pt49–C83, Pt52–Ru65, Pt52–C85, Pt53–Ru65 and Pt57–H73 formed"}, {"state": "the path's end", "is": "a minimum", "energy_eV": -2.66, "lengths_Å": {"C68–H73": 2.87, "H73–Pt53": 3.29, "C68–Pt53": 1.97}, "bonded_neighbours_Å": {"Pt53": "C68 1.97, 9 Pt at 2.71 to 2.98", "C68": "C67 1.44, C69 1.44, Pt53 1.97, Ru65 2.21", "H73": "Pt57 1.54"}, "bader_charges_e": {"Pt53": 0.09, "C68": -0.15, "H73": 0.02, "sum over the atoms from the gas": 0.05}, "work_function_eV": 4.63, "dipole_e_Å": 0.7, "other_bonds_since_the_reactants": "Pt49–Ru65, Pt49–C83, Pt52–Ru65, Pt52–C85 and Pt57–H73 formed"}], "vibrations_at_its_top": {"method": "r²SCAN+rVV10, harmonic, with imaginary wavenumbers written as negative", "moving_atoms": "C9H10O2Ru", "zero_point_energy_less_the_reactants_eV": -0.19, "wavenumbers_per_cm": [3232, 3220, 3193, 3160, 3109, 3069, 3050, 3033, 2984, 1831, 1818, 1478, 1465, 1460, 1427, 1417, 1392, 1387, 1303, 1291, 1263, 1195, 1184, 1105, 1063, 1047, 1033, 988, 974, 968, 927, 906, 856, 845, 829, 825, 743, 709, 600, 585, 582, 516, 494, 485, 471, 412, 402, 380, 359, 317, 289, 279, 249, 248, 238, 189, 183, 155, 153, 131, 118, 77, 63, 58, 40, -837]}, "positions_Å": {"the saddle": "Pt49 -0.10 6.46 13.00; Pt52 1.32 3.92 12.99; Pt53 2.86 6.41 12.92; Pt57 5.57 6.44 12.91; Ru65 1.34 5.57 15.31; C66 2.33 6.71 16.93; C67 2.74 7.35 15.74; C68 3.46 6.40 14.91; C69 3.52 5.18 15.69; C70 2.83 5.37 16.91; H71 1.77 7.17 17.73; H72 2.51 8.37 15.44; H73 4.84 6.63 14.41; H74 4.02 4.27 15.37; H75 2.73 4.63 17.69; C76 -1.51 4.47 16.29; C77 -0.16 4.98 16.79; H78 -2.13 4.19 17.15; H79 -1.41 3.59 15.66; H80 -2.06 5.23 15.73; H81 0.33 4.21 17.38; H82 -0.30 5.87 17.41; C83 -0.20 6.83 14.97; O84 -0.84 7.62 15.56; C85 1.11 3.60 14.97; O86 1.06 2.59 15.56", "the path's end": "Pt49 -0.10 6.41 13.01; Pt52 1.34 3.91 13.01; Pt53 2.87 6.47 12.96; Pt57 5.59 6.40 12.91; Ru65 1.12 5.46 15.38; C66 1.90 6.78 16.97; C67 2.16 7.43 15.73; C68 2.98 6.57 14.93; C69 3.34 5.45 15.76; C70 2.64 5.55 16.99; H71 1.28 7.16 17.77; H72 1.73 8.37 15.40; H73 5.81 6.44 14.44; H74 3.97 4.62 15.45; H75 2.67 4.84 17.80; C76 -1.47 3.84 16.34; C77 -0.26 4.60 16.85; H78 -2.07 3.48 17.19; H79 -1.20 2.97 15.75; H80 -2.13 4.47 15.73; H81 0.36 3.94 17.46; H82 -0.58 5.46 17.45; C83 -0.57 6.44 14.99; O84 -1.44 7.02 15.52; C85 1.23 3.50 15.00; O86 1.38 2.47 15.54"}, "notes_on_the_results": {"doubts": ["The program warned of the electronic state or energy of the surface before the step (unconfirmed nonmagnetic state).", "The program warned of the electronic state or energy of the path's start (unconfirmed nonmagnetic state).", "The program warned of the electronic state or energy of the saddle (unconfirmed nonmagnetic state).", "The program warned of the electronic state or energy of the path's end (unconfirmed nonmagnetic state)."]}}, {"sort": "scission of its Ru–CO bond", "equation": "RuCpEt(CO)₂ → Ru(C₅H₅)Et(CO)* + CO*", "reacting_bonds": {"where_the_path's_search_began": "over one Pt atom", "bonds_to_break": ["Ru65–C85"], "pairs_that_the_search_drew_together": ["Ru65–Pt60", "C85–Pt60"]}, "outcome": "One saddle was found on the path. The product has a lower form, which a learned potential found and DFT relaxed, and the way to it wasn't calculated. The reaction energy is that form's.", "doubts": ["Some of these results are doubtful; see the notes after them."], "values": [{"quantity": "barrier, from the bound molecule to the highest saddle", "eV": {"r²SCAN+rVV10": 0.33, "optB88-vdW": 0.4, "rev-vdW-DF2": 0.35, "RPBE": 0.33}, "agreement": "The slab's 3 methods with dispersion span 0.07 eV, or 21% of r²SCAN+rVV10's value."}, {"quantity": "energy of the highest saddle, from the reactants apart", "eV": {"r²SCAN+rVV10": -2.37, "optB88-vdW": -1.78, "rev-vdW-DF2": -1.79, "RPBE": 0.51}, "agreement": "The slab's 3 methods with dispersion agree on the sign, and span 0.59 eV, or 25% of r²SCAN+rVV10's value. RPBE, without dispersion, has the opposite sign to r²SCAN+rVV10."}, {"quantity": "reaction energy with all the products on the surface, from the reactants apart", "eV": {"r²SCAN+rVV10": -3.19, "optB88-vdW": -2.59, "rev-vdW-DF2": -2.59, "RPBE": -0.35}, "agreement": "The slab's 3 methods with dispersion agree on the sign, and span 0.60 eV, or 19% of r²SCAN+rVV10's value. RPBE, without dispersion, has the same sign as r²SCAN+rVV10."}], "states": [{"state": "the saddle", "is": "a saddle", "energy_eV": -2.37, "lengths_Å": {"Ru65–C85": 2.62, "Ru65–Pt60": 2.86, "C85–Pt60": 1.86}, "imaginary_wavenumber_per_cm": 208, "bonded_neighbours_Å": {"Pt60": "C85 1.86, 9 Pt at 2.81 to 2.94, Ru65 2.86", "Ru65": "C83 1.98, C66 2.14, C67 2.19, C70 2.19, C77 2.22, C69 2.31, C68 2.34, Pt57 2.77, Pt61 2.81, Pt60 2.86", "C85": "O86 1.16, Pt60 1.86"}, "bader_charges_e": {"Pt60": 0.07, "Ru65": 0.76, "C85": 1.02, "sum over the atoms from the gas": 0.28}, "work_function_eV": 4.38, "dipole_e_Å": 0.84, "other_bonds_since_the_reactants": "Pt57–Ru65, Pt57–C83 and Pt61–Ru65 formed"}, {"state": "the settled product", "bonded_neighbours_Å": {"Pt60": "Ru65 2.66, 9 Pt at 2.77 to 2.84", "Ru65": "C83 1.96, C67 2.17, C77 2.19, C68 2.21, C66 2.22, C70 2.33, C69 2.33, Pt60 2.66, Pt61 2.75, Pt57 2.75", "C85": "O86 1.15, Pt59 1.82"}, "bader_charges_e": {"Pt60": -0.12, "Ru65": 0.77, "C85": 1.12}, "work_function_eV": 4.46, "dipole_e_Å": 0.8}], "notes_on_the_results": {"doubts": ["The program warned of the electronic state or energy of the surface before the step (unconfirmed nonmagnetic state).", "The program warned of the electronic state or energy of the path's start (unconfirmed nonmagnetic state).", "The program warned of the electronic state or energy of the saddle (unconfirmed nonmagnetic state).", "The program warned of the electronic state or energy of the path's end (unconfirmed nonmagnetic state).", "The program warned of the electronic state or energy of the settled product (unconfirmed nonmagnetic state)."]}}, {"sort": "scission of its Ru–Et bond", "equation": "RuCpEt(CO)₂ → Ru(C₅H₅)(CO)₂* + Et*", "reacting_bonds": {"where_the_path's_search_began": "with only the ligand brought to a Pt atom bonded to nine Pt", "bonds_to_break": ["Ru65–C77"], "pairs_that_the_search_drew_together": ["C77–Pt50"]}, "outcome": "One saddle was found on the path.", "doubts": ["Some of these results are doubtful; see the notes after them."], "values": [{"quantity": "barrier, from the bound molecule to the highest saddle", "eV": {"r²SCAN+rVV10": 0.9, "optB88-vdW": 1.0, "rev-vdW-DF2": 0.91, "RPBE": 0.97}, "agreement": "The slab's 3 methods with dispersion span 0.10 eV, or 11% of r²SCAN+rVV10's value."}, {"quantity": "energy of the highest saddle, from the reactants apart", "eV": {"r²SCAN+rVV10": -1.79, "optB88-vdW": -1.18, "rev-vdW-DF2": -1.22, "RPBE": 1.15}, "agreement": "The slab's 3 methods with dispersion agree on the sign, and span 0.61 eV, or 34% of r²SCAN+rVV10's value. RPBE, without dispersion, has the opposite sign to r²SCAN+rVV10."}, {"quantity": "reaction energy with all the products on the surface, from the reactants apart", "eV": {"r²SCAN+rVV10": -3.78, "optB88-vdW": -3.13, "rev-vdW-DF2": -3.11, "RPBE": -0.72}, "agreement": "The slab's 3 methods with dispersion agree on the sign, and span 0.67 eV, or 18% of r²SCAN+rVV10's value. RPBE, without dispersion, has the same sign as r²SCAN+rVV10."}], "notes": ["In the potential, 3 of the 23 paths that were found reached the product with no saddle."], "states": [{"state": "the saddle", "is": "a saddle", "energy_eV": -1.79, "lengths_Å": {"Ru65–C77": 2.44, "C77–Pt50": 2.41}, "imaginary_wavenumber_per_cm": 384, "bonded_neighbours_Å": {"Pt50": "H81 1.88, C77 2.41, 9 Pt at 2.73 to 2.93", "Ru65": "8 C at 2.09 to 2.44, Pt61 2.91, Pt49 2.91", "C77": "H82 1.08, H81 1.13, C76 1.49, Pt50 2.41, Ru65 2.44"}, "bader_charges_e": {"Pt50": 0.01, "Ru65": 0.77, "C77": -0.24, "sum over the atoms from the gas": 0.24}, "work_function_eV": 4.15, "dipole_e_Å": 0.98, "other_bonds_since_the_reactants": "Pt49–Ru65, Pt49–C83, Pt50–H81, Pt61–Ru65 and Pt61–C85 formed"}, {"state": "the path's end", "is": "a minimum", "energy_eV": -3.78, "lengths_Å": {"Ru65–C77": 4.18, "C77–Pt50": 2.08}, "bonded_neighbours_Å": {"Pt50": "C77 2.08, 9 Pt at 2.72 to 2.95", "Ru65": "C83 2.01, C85 2.02, C69 2.21, C68 2.23, C70 2.23, C66 2.30, C67 2.30, Pt64 2.58, Pt49 2.77, Pt61 2.79", "C77": "H81 1.09, H82 1.09, C76 1.51, Pt50 2.08"}, "bader_charges_e": {"Pt50": 0.07, "Ru65": 0.75, "C77": -0.04, "sum over the atoms from the gas": 0.27}, "work_function_eV": 4.44, "dipole_e_Å": 0.82, "other_bonds_since_the_reactants": "Pt49–Ru65, Pt49–C83, Pt61–Ru65, Pt61–C85 and Pt64–Ru65 formed"}], "notes_on_the_results": {"doubts": ["Another proposed path, which might be lower, came to nothing in DFT. It reacted in another way first.", "The program warned of the electronic state or energy of the surface before the step (unconfirmed nonmagnetic state).", "The program warned of the electronic state or energy of the path's start (unconfirmed nonmagnetic state).", "The program warned of the electronic state or energy of the saddle (unconfirmed nonmagnetic state).", "The program warned of the electronic state or energy of the path's end (unconfirmed nonmagnetic state)."]}}], "rates": {"about": "Rates are by transition-state theory, from each named method's energies on r²SCAN+rVV10's structures, with a value for each temperature. The spread is the range of the methods' logarithms. rev-vdW-DF2 and optB88-vdW are close kin, so their agreement shows little. Gases are ideal, with their translation, rigid rotation, symmetry number and spin. Calculated vibrations are r²SCAN+rVV10's harmonic ones, of the whole molecule and of the surface's light atoms that it engages. A small imaginary one counts as real, and any under 50 cm⁻¹ is raised to that. Estimated vibrations come from a rule of ours, which turns a gas's rigid motions into soft vibrations and is fitted to calculated ones, so their prefactors are only typical ones. On 919 calculated states, most of them outside that fit, it misses the free energy's thermal part by 12% on average (about 13-fold in a rate at 280 °C), and by far more with bulky ligands, so it's shifted to match a like calculated state where there is one. Every site is taken to cover 0.2 nm², to match the calculated one, to ignore its neighbours and to trap each molecule that strikes it while it's empty. Desorption follows from that by detailed balance. “At once” marks a constant over kT/h, about 10¹³ s⁻¹, where this theory fails and no spread is given. A reaction's rate is how fast an unreacted site is converted for good, if that were its only reaction. A product can fall back until its by-product leaves, or until a further step uses it up, which is assumed to take a second. Only the time that a site spends unreacted is counted, so a rate can exceed that step's. An H atom that splits off an arriving molecule on a metal is assumed not to return. The rate includes the wait for a molecule, so it can't exceed the collisions, and methods that all reach that limit may still differ on the barrier. Tunnelling, other conformers and a weakly bound molecule's free gliding are left out, so the spread isn't the whole error. These are single steps on an ideal face, and not rates of growth.", "celsius": [150, 250, 350, 450], "gas_pressure_Pa": 10, "log10_collisions_with_a_site_per_second": [4.2, 4.2, 4.1, 4.1], "the_whole_molecule": {"vibrations": "calculated", "entropy_of_adsorption_J_per_mol_K_at_250_C_and_1_bar": -219, "desorption": {"log10_prefactor_per_second_at_250_C": 19.4, "arrhenius_activation_energy_eV_at_250_C": {"r²SCAN+rVV10": 2.63, "rev-vdW-DF2": 2.07, "optB88-vdW": 2.11}, "log10_rate_constant_per_second": {"r²SCAN+rVV10": [-11.9, -5.9, -1.9, 1.0], "rev-vdW-DF2": [-5.3, -0.6, 2.6, 4.9], "optB88-vdW": [-5.8, -0.9, 2.3, 4.6], "spread": [6.6, 5.3, 4.5, 3.9]}}, "log10_share_of_sites_taken_if_it_did_not_react": {"r²SCAN+rVV10": [0.0, 0.0, 0.0, 0.0], "rev-vdW-DF2": [0.0, 0.0, 0.0, -0.9], "optB88-vdW": [0.0, 0.0, 0.0, -0.7], "spread": [0.0, 0.0, 0.0, 0.9]}}, "reactions": [{"equation": "RuCpEt(CO)₂ → C₉H₉O₂Ru* + H*, by C–H scission", "note": "By r²SCAN+rVV10 at 150 °C its H could return within a second, so its rate holds only if that H is carried off.", "vibrations": "calculated and estimated", "over_its_transition_state_from_the_bound_molecule": {"log10_prefactor_per_second_at_250_C": 12.5, "arrhenius_activation_energy_eV_at_250_C": {"r²SCAN+rVV10": 0.46, "rev-vdW-DF2": 0.5, "optB88-vdW": 0.61}, "log10_rate_constant_per_second": {"r²SCAN+rVV10": [7.0, 8.0, 8.8, 9.3], "rev-vdW-DF2": [6.5, 7.6, 8.4, 9.0], "optB88-vdW": [5.3, 6.6, 7.6, 8.3], "spread": [1.7, 1.4, 1.2, 1.0]}}, "log10_reverse_rate_constant_per_second": {"r²SCAN+rVV10": [6.2, 7.3, 8.0, 8.6], "rev-vdW-DF2": [7.0, 8.0, 8.6, 9.1], "optB88-vdW": [6.6, 7.7, 8.4, 8.9], "spread": [0.8, 0.7, 0.6, 0.5]}, "log10_chance_that_a_colliding_molecule_reacts_before_it_leaves": {"r²SCAN+rVV10": [0.0, 0.0, 0.0, 0.0], "rev-vdW-DF2": [0.0, 0.0, 0.0, 0.0], "optB88-vdW": [0.0, 0.0, 0.0, 0.0], "spread": [0.0, 0.0, 0.0, 0.0]}, "log10_rate_per_site_per_second_if_it_were_the_only_reaction": {"r²SCAN+rVV10": [4.2, 4.2, 4.1, 4.1], "rev-vdW-DF2": [4.2, 4.2, 4.1, 4.1], "optB88-vdW": [4.2, 4.2, 4.1, 4.1], "spread": [0.0, 0.0, 0.0, 0.0]}}, {"equation": "RuCpEt(CO)₂ → Ru(C₅H₅)Et(CO)* + CO*", "vibrations": "calculated", "over_its_transition_state_from_the_bound_molecule": {"log10_prefactor_per_second_at_250_C": 12.8, "log10_rate_constant_per_second": {"r²SCAN+rVV10": [8.9, 9.6, 10.1, 10.5], "rev-vdW-DF2": [8.6, 9.4, 9.9, 10.3], "optB88-vdW": [8.0, 8.9, 9.5, 10.0], "spread": [0.9, 0.7, 0.6, 0.5]}}, "log10_rate_per_site_per_second_if_it_were_the_only_reaction": {"r²SCAN+rVV10": [4.2, 4.1, 4.0, 3.7], "rev-vdW-DF2": [4.2, 4.1, 3.9, 2.8], "optB88-vdW": [4.2, 4.0, 3.7, 2.8], "spread": [0.0, 0.1, 0.3, 0.9]}}, {"equation": "RuCpEt(CO)₂ → Ru(C₅H₅)(CO)₂* + Et*", "vibrations": "calculated and estimated", "over_its_transition_state_from_the_bound_molecule": {"log10_prefactor_per_second_at_250_C": 12.8, "log10_rate_constant_per_second": {"r²SCAN+rVV10": [2.0, 4.1, 5.5, 6.5], "rev-vdW-DF2": [1.9, 4.0, 5.4, 6.4], "optB88-vdW": [0.9, 3.2, 4.7, 5.8], "spread": [1.1, 0.9, 0.8, 0.7]}}, "log10_rate_per_site_per_second_if_it_were_the_only_reaction": {"r²SCAN+rVV10": [2.0, 3.8, 4.1, 4.1], "rev-vdW-DF2": [1.9, 3.8, 4.1, 4.1], "optB88-vdW": [0.9, 3.1, 4.0, 4.1], "spread": [1.1, 0.7, 0.1, 0.0]}}]}, "notes_on_the_results": {"doubts": ["The program warned of the electronic state or energy of the surface alone (unconfirmed nonmagnetic state).", "The program warned of the electronic state or energy of the bound molecule (unconfirmed nonmagnetic state)."]}, "run_times": ["placing of the adsorbate's starts, by geometry alone: 4 s on 4 vCPUs (Intel Xeon).", "relaxations with a learned potential, and not DFT, 2 runs (86 atoms): 1 to 27 s each on one shared H100.", "anneals by molecular dynamics, and relaxations with a learned potential, and not DFT, 4 runs (86 atoms): 29 to 77 s each on one shared H100.", "search for poses with the learned potential PET-MAD-S 1.6.0 and D3 (86 atoms): 908 s on 16 vCPUs (AMD EPYC).", "r²SCAN+rVV10 relaxation, with the learned potential PET-MAD choosing the steps, 9 runs (64 to 86 atoms): 112 to 990 s each on 16 vCPUs (AMD EPYC, Intel Xeon).", "r²SCAN+rVV10 single point, with a search for lower electronic states, 13 runs (64 to 86 atoms): 1,765 to 4,331 s each on 16 vCPUs (AMD EPYC, Intel Xeon).", "r²SCAN+rVV10 relaxation of a molecule in the DFT code, with the learned potential PET-MAD choosing the steps (22 atoms): 96 s on 8 vCPUs (Intel Xeon).", "r²SCAN+rVV10 single point of a molecule in the DFT code, with a search for lower electronic states (22 atoms): 109 s on 8 vCPUs (Intel Xeon).", "search for the step's paths with the learned potential PET-MAD and D3(BJ), 3 runs (86 atoms): 720 to 2,615 s each on 32 vCPUs (AMD EPYC).", "r²SCAN+rVV10 search for saddles and their ends in the DFT code, with the learned potential PET-MAD choosing the steps, 3 runs (86 atoms): 2,124 to 18,361 s each on 32 vCPUs (AMD EPYC, Intel Xeon).", "rev-vdW-DF2 single point of a molecule in the DFT code, with a search for lower electronic states (22 atoms): 228 s on 8 vCPUs (Intel Xeon).", "optB88-vdW single point of a molecule in the DFT code, with a search for lower electronic states (22 atoms): 238 s on 8 vCPUs (Intel Xeon).", "RPBE single point of a molecule in the DFT code, with a search for lower electronic states (22 atoms): 167 s on 8 vCPUs (Intel Xeon).", "rev-vdW-DF2 single point, with a search for lower electronic states, 3 runs (64 to 86 atoms): 295 to 1,427 s each on 16 vCPUs (AMD EPYC, Intel Xeon).", "optB88-vdW single point, with a search for lower electronic states, 3 runs (64 to 86 atoms): 292 to 1,076 s each on 16 vCPUs (AMD EPYC, Intel Xeon).", "RPBE single point, with a search for lower electronic states, 3 runs (64 to 86 atoms): 306 to 1,140 s each on 16 vCPUs (AMD EPYC, Intel Xeon).", "rev-vdW-DF2 single points on 3 structures in the DFT code, with a search for lower electronic states, 3 runs (86 atoms): 1,567 to 2,731 s each on 16 vCPUs (AMD EPYC).", "optB88-vdW single points on 3 structures in the DFT code, with a search for lower electronic states, 3 runs (86 atoms): 1,655 to 2,457 s each on 16 vCPUs (AMD EPYC, Intel Xeon).", "RPBE single points on 3 structures in the DFT code, with a search for lower electronic states, 3 runs (86 atoms): 1,859 to 3,704 s each on 16 vCPUs (AMD EPYC, Intel Xeon).", "r²SCAN+rVV10 force constants by finite differences in the DFT code, 20 runs (86 atoms): 1,636 to 8,744 s each on 16 vCPUs (AMD EPYC, Intel Xeon).", "r²SCAN+rVV10 force constants by finite differences in the DFT code (22 atoms): 2,868 s on 8 vCPUs (Intel Xeon)."]}